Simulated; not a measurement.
{"formula": "Sr2NiZn", "space_group": "R3m", "property": "relaxed structure and formation energy", "method": {"name": "r²SCAN+rVV10", "program": "dft", "known_error": "On layered crystals in our tests, it missed measured formation enthalpies by 0.08 eV per atom and volumes by 1.9% on average. Its competing phases and elements may have used one too. Put on one zero, their energies agreed within 0.13 meV per atom in nine of ten, but about one magnetic run in fifty ended in another state."}, "notes": ["A learned potential took the relaxation's first steps, and DFT finished it. No distortion of lower symmetry was looked for, except any that an order of spins or orbitals brings, so the crystal may be unstable against one.", "The hull is built from a list of measured and predicted phases of these elements, in the same method. Most of those were relaxed by a learned potential and then loosely by DFT, which in a few left the potential's cell as it was.", "In our tests the cohesive energies of 22 transition metals missed by 0.4 eV per atom on average, and a compound carries its elements' errors in proportion.", "The states at the Fermi level are averaged over about 0.1 eV.", "A label such as Sr1 counts that element's sites, in the structure's order.", "Our list of phases has no other structure of this formula, so none was compared."], "values": {"formation_energy_eV_per_atom": -0.126, "energy_above_hull_meV_per_atom": 7, "cohesive_energy_eV_per_atom": 2.75, "band_gap_eV": 0.0, "states_at_fermi_level_per_eV_per_atom": 0.62, "unenhanced_sommerfeld_coefficient_mJ_per_K2_per_mol_of_atoms": 1.47, "density_g_per_cm3": 4.04, "volume_Å3_per_atom": 30.73, "magnetic_order": "none", "dimensions_of_bonding": 2, "is_polar": true, "nearest_neighbours_Å": {"Ni–Zn": 2.45, "Sr–Ni": 3.18, "Sr–Zn": 3.18}, "neighbours": {"Sr1": "3 Ni at 3.18 Å and 3 Zn at 3.19 Å", "Sr2": "3 Zn at 3.18 Å and 3 Ni at 3.19 Å", "Ni": "3 Zn at 2.45 Å and 6 Sr (3 at 3.18 and 3 at 3.19 Å)", "Zn": "3 Ni at 2.45 Å and 6 Sr (3 at 3.18 and 3 at 3.19 Å)"}, "lowest_mixture_of_other_formulas": [{"formula": "SrNi2Zn3", "space_group": "Cmcm", "share_of_atoms": 0.375, "formation_energy_eV_per_atom": -0.256, "structure_is_from": "OQMD"}, {"formula": "Sr", "share_of_atoms": 0.375}, {"formula": "SrNi2Zn", "space_group": "R-3m", "share_of_atoms": 0.25, "formation_energy_eV_per_atom": -0.146, "structure_is_from": "OQMD"}], "energy_above_that_mixture_meV_per_atom": 7}, "structure": {"cell": {"a": 4.238, "c": 23.704}, "sites": [["Sr", "3a", 0, 0, 0], ["Sr", "3a", 0, 0, 0.1721], ["Ni", "3a", 0, 0, 0.4191], ["Zn", "3a", 0, 0, 0.7528]], "relaxed_in": "r²SCAN+rVV10", "before_relaxation": {"source": "a calculated one from the Alexandria database", "space_group": "R3m", "cell": {"a": 4.317, "c": 23.484}, "sites": [["Sr", "3a", 0, 0, 0], ["Sr", "3a", 0, 0, 0.1723], ["Ni", "3a", 0, 0, 0.4192], ["Zn", "3a", 0, 0, 0.7529]]}}, "notes_on_the_results": {"notes": ["The strongest bonds, judged by their lengths, form layers, and the shortest contact between those is Sr–Sr at 4.54 Å.", "The formation energy is relative to fcc Sr (ferromagnetic in r²SCAN+rVV10, unlike the real metal; the moments lower that metal by about 8 meV per Sr atom), ferromagnetic fcc Ni and hcp Zn.", "The relaxed crystal is itself among the listed phases, one from Alexandria.", "No lower state came from starting with parallel or opposed spins. The first, coarse run had moments, which died in the relaxation."]}, "run_times": {"relaxation_and_ground_state": ["The learned potential PET-OMat, first guess at the structure, which DFT may not use (4 atoms): 10 s on 4 vCPUs (AMD EPYC).", "r²SCAN+rVV10 single point, 7 runs: from 6 s (4 atoms, 338 k-points, light settings) to 16 s (4 atoms, 338 k-points, spin-polarised, light settings) on 4 vCPUs (AMD EPYC), summing to 77 s.", "r²SCAN+rVV10 single point, 2 runs (8 atoms, 196 k-points, spin-polarised, light settings): 32 s each on 16 vCPUs (AMD EPYC).", "r²SCAN+rVV10 relaxation, 3 runs (4 atoms): from 19 s (2,048 k-points, 5 steps) to 45 s (392 k-points, spin-polarised, 6 steps) on 16 vCPUs (AMD EPYC), summing to 99 s.", "r²SCAN+rVV10 single point with band energies (4 atoms, 400 k-points, bands at 213 k-points): 24 s on 4 vCPUs (AMD EPYC).", "Together these used 51 vCPU-minutes."]}}